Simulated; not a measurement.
{"film": "amorphous In–Ga–Sn–Zn oxide (In:Ga:Sn:Zn = 2:1:1:2)", "atoms_in_a_cell": {"In": 20, "Ga": 10, "Sn": 10, "Zn": 20, "O": 85}, "method": "Plane-wave PAW calculations in our DFT code, on periodic amorphous cells of 52 to 72 metal atoms, which a learned potential quenched and r²SCAN relaxed. The other methods are single points there, and the nuclei are at rest. DD-PBE0 has 1/ε∞ of exact exchange, and HISS is a double range-separated hybrid. DD-RSH-CAM has Thomas and Fermi's range here, counting any filled outer d shells, which isn't fitted to ε(q) as the published method's is. In the gaps that share is 0.259 and that range 1.29 Å⁻¹, while for ε∞ DD-PBE0's share is 1.11 over r²SCAN's ε∞ of the cell. The structures are from the one k-point (¼, ¼, ¼), and the levels and masses from a 2×2×2 mesh that includes Γ. Permittivities are by perturbation theory, with the field on a shifted 2×2×2 mesh in r²SCAN, and at that one k-point in DD-PBE0, which lowered a hybrid's ε∞ by 1% in a cell of InGaZnO₄. The middle of the smooth cutoff is at 540 eV, or 510 in the hybrids and 570 in TASK, and the ageing's trials were at 330.", "film's_making": "The film is modelled by 6 cubic and periodic cells of 145 atoms, with no surface and no hydrogen of their own. They're fully oxidised (In at +3, Ga at +3, Sn at +4, Zn at +2), so no cation dopes them, and they have no carriers. A learned potential cooled each from a melt, at 30 K/ps from 1,900 to 700 K, at no pressure. Its cations began mixed at random, and cells so small can't show whether they would separate. 1 more of this film's cells was dropped for beginning to crystallise. r²SCAN relaxed the cells to zero pressure, though a cube keeps a shear stress, mostly of 1 to 2 GPa, and aged them: it put a vacancy (neutral, and +2) or a proton at each O, or a hydride beside each metal atom, relaxed, undid that and relaxed again, and kept forms that were over 0.04 eV lower with no O–O or metal–metal bond. A wider search can still find lower ones. A sputtered or ALD film isn't made so, and its structure may differ.", "definitions": "The gap is from the highest filled level to the lowest empty one. The former is a localised tail state, so it isn't a Tauc gap. An edge's zero is the electrostatic potential within 0.5 Å of the O nuclei, less the free atom's, as a mean. It depends on the PAW datasets, so only changes between films in one method mean anything. Those aren't band offsets, since the zero moves with O's neighbours, as a core level does. The mass is the mean of three at the conduction band's minimum, with no carriers. The ions' part is harmonic and at fixed strain, and one soft mode can raise it greatly, so a film's is its cells' median. A metal atom is bonded to each O within 2.65 Å for In, 2.4 Å for Ga, 2.6 Å for Sn and 2.5 Å for Zn. The number of atoms that a state is spread over is the inverse of the sum of their shares' squares. Bragg strength is the mean of the three largest |⟨exp(ik·r)⟩|², and crystal-like atoms are counted by Steinhardt's q₆, each for the more ordered of the cations and the anions. A cell that passed 0.35 or 25% was dropped.", "known_errors": "The following tests are of the same methods in amorphous In–Ga–Zn oxides, and not in this film. In one cell of InGaZnO₄, Γ alone gave gaps within 0.05 eV (1.1%) of this mesh's in r²SCAN, TASK, HSE06, PBE0, DD-RSH-CAM and G₀W₀, and finer meshes raised r²SCAN's ε∞ by 0.4%. G₀W₀'s gap there, at Γ, was 21% wider from HSE06 than from r²SCAN. Before any ageing, eight cells of InGaZnO₄ that were three times as large had mean gaps at Γ 11 ± 4% narrower in r²SCAN and 7 ± 2% in HSE06 than eight of 168 atoms (with standard errors). So the gap isn't converged in size, probably since a larger cell holds a deeper tail state. In r²SCAN those cells were 1.3 ± 0.8% denser, and their mean bonds 0.1 to 0.2% longer. For ten cells drawn at random across the films, r²SCAN in VASP (at 600 eV, with its own PAW datasets) gave gaps at Γ 1.2 to 2.7% narrower than our DFT code's, and pressures of 0.8 to 1.1 GPa, which our DFT code's stiffnesses turn into 0.8 to 1.2% more volume. With harder datasets, at 750 eV and Γ alone, one of them had −0.6 GPa.", "lab_check": "Measured amorphous oxides with Sn, Si or Mg were compared with the nearest of our films, or with a mean of two. Films with W, Al, Hf or any other added cation weren't checked, nor were any masses, edges or permittivities. Four densities, of In–Si and In–Sn oxides, were 7.2% off in r²SCAN (root mean square), and their changes by 60% of the measured ones, which misses our bars of 5 and 50%. In–Si's three were 5 to 9% too high and In–Sn's 4% too low, but they were measured in different ways. With no bar set, ours were 16 and 21% denser than an ALD Sn–Zn oxide and SnO₂ from solution. The peaks of nine In–O, Sn–O and Zn–O bond lengths were 0.8% off (root mean square), within our bar of 2%. Against six measured gaps of oxides with Sn or Mg, HSE06's were 17 to 45% too narrow (31% on average), which misses our bar of 15%, r²SCAN's 63% and TASK's 36%, while DD-RSH-CAM's were on average 18% too wide. HISS's and DD-PBE0's were 12 and 15% off, either way (root mean squares). No method gave the changes from film to film better than guessing none, though the papers' ways of reading a gap differ by about as much as their films do. A measured gap is an extrapolated onset, which leaves out the tail states that set these.", "cell": 3, "structure_in_r²SCAN": {"cube's_side_Å": 12.1908, "positions_Å": ["In 11.293 11.876 2.330", "In 8.831 6.516 2.104", "In 8.855 3.378 9.075", "In 12.047 8.218 1.439", "In 7.861 1.957 6.125", "In 0.319 11.017 8.496", "In 7.008 5.623 7.386", "In 11.247 2.230 4.398", "In 8.579 9.518 1.385", "In 7.271 0.766 11.615", "In 10.653 8.157 4.475", "In 5.366 7.831 2.922", "In 9.613 5.104 5.583", "In 3.983 6.660 5.669", "In 9.912 11.525 5.652", "In 9.340 8.576 7.516", "In 7.969 6.579 10.742", "In 0.165 2.518 1.220", "In 1.217 4.115 6.218", "In 0.494 7.602 7.071", "Ga 6.424 1.727 8.652", "Ga 11.308 1.545 7.525", "Ga 7.231 12.024 3.759", "Ga 2.073 9.002 10.758", "Ga 4.924 11.755 7.264", "Ga 8.111 3.821 12.179", "Ga 10.601 11.428 11.620", "Ga 9.014 11.873 8.838", "Ga 3.850 6.976 9.689", "Ga 0.876 10.506 4.999", "Sn 11.121 8.188 10.261", "Sn 2.094 1.044 6.813", "Sn 11.721 5.258 3.027", "Sn 3.424 9.302 7.707", "Sn 8.702 2.627 2.657", "Sn 3.788 1.447 0.520", "Sn 5.624 4.121 10.396", "Sn 3.196 4.709 3.061", "Sn 2.442 10.263 1.738", "Sn 4.941 1.672 4.154", "Zn 8.116 9.762 10.595", "Zn 2.242 1.230 3.271", "Zn 4.530 3.539 6.952", "Zn 5.715 8.629 11.812", "Zn 4.288 11.825 9.949", "Zn 1.303 12.060 11.508", "Zn 1.301 5.508 9.472", "Zn 7.243 7.847 5.168", "Zn 11.005 5.174 11.728", "Zn 4.319 10.238 4.360", "Zn 2.804 4.111 11.765", "Zn 3.035 2.291 9.352", "Zn 0.095 2.796 10.086", "Zn 5.771 10.957 1.504", "Zn 6.363 8.881 8.471", "Zn 6.618 4.473 4.388", "Zn 3.350 7.163 0.666", "Zn 10.724 5.819 8.402", "Zn 1.945 7.988 3.671", "Zn 5.457 5.247 1.181", "O 3.462 6.816 3.573", "O 9.261 4.911 7.649", "O 2.449 10.461 11.905", "O 5.295 4.975 3.081", "O 0.398 1.370 3.013", "O 4.904 2.911 8.934", "O 10.764 3.445 2.548", "O 7.461 7.741 3.191", "O 2.500 7.971 6.469", "O 5.321 7.282 0.963", "O 11.166 6.153 1.210", "O 4.631 3.090 11.857", "O 2.921 0.060 1.837", "O 9.197 4.743 10.953", "O 9.991 6.136 3.797", "O 8.461 7.530 0.367", "O 1.304 11.335 6.590", "O 6.090 0.396 9.931", "O 4.039 5.363 10.444", "O 4.630 7.799 8.253", "O 2.064 8.227 1.599", "O 9.383 9.466 5.595", "O 10.570 7.025 6.489", "O 0.452 2.073 6.072", "O 9.777 1.033 3.277", "O 8.245 4.468 1.820", "O 4.993 5.401 6.877", "O 3.100 1.122 5.030", "O 3.029 0.776 10.875", "O 11.612 4.355 4.995", "O 2.032 7.301 9.388", "O 6.945 10.180 0.007", "O 7.194 3.335 7.611", "O 3.499 0.455 8.134", "O 1.230 4.283 2.657", "O 7.332 10.622 2.674", "O 6.002 0.934 6.982", "O 8.354 2.112 0.693", "O 11.611 3.396 11.747", "O 11.915 0.524 0.373", "O 3.372 5.264 1.083", "O 9.479 7.390 9.335", "O 5.544 0.479 0.665", "O 10.090 1.614 6.085", "O 6.801 5.452 9.399", "O 10.855 2.789 8.807", "O 0.134 8.922 5.495", "O 4.431 9.773 2.298", "O 7.313 2.794 10.499", "O 0.536 5.545 7.595", "O 2.813 4.784 5.074", "O 11.626 8.937 8.426", "O 10.173 8.574 2.442", "O 9.982 9.519 11.210", "O 6.917 1.636 3.243", "O 8.341 10.176 8.620", "O 3.765 2.573 2.776", "O 2.299 9.999 3.905", "O 6.654 5.008 11.947", "O 2.674 2.965 7.327", "O 2.146 9.975 9.096", "O 12.054 11.183 10.478", "O 7.384 7.834 7.158", "O 4.027 10.529 6.246", "O 0.237 7.141 3.457", "O 11.662 6.158 10.110", "O 2.123 2.532 0.560", "O 8.508 3.416 4.592", "O 9.062 12.091 10.692", "O 0.407 10.258 1.908", "O 0.726 1.020 8.469", "O 5.358 11.925 4.116", "O 0.448 8.386 11.532", "O 6.813 8.278 10.260", "O 7.580 5.824 5.380", "O 5.267 8.312 4.964", "O 9.777 11.203 1.077", "O 3.775 8.197 11.148", "O 11.562 11.405 4.418", "O 8.333 1.274 8.319", "O 5.002 10.416 8.641", "O 1.804 3.730 10.048", "O 7.990 12.151 5.398", "O 10.598 11.819 7.753", "O 5.639 3.037 5.361"], "greatest_shear_stress_from_being_held_cubic_GPa": 1.5}, "network_in_r²SCAN": {"percent_of_atoms_by_their_number_of_bonds": {"In": {"5": 35, "6": 60, "7": 5}, "Ga": {"4": 50, "5": 40, "6": 10}, "Sn": {"5": 30, "6": 70}, "Zn": {"4": 75, "5": 25}, "O": {"3": 47, "4": 51, "5": 2}}, "bonds'_quartiles_Å": {"In–O": [2.116, 2.178, 2.242], "Ga–O": [1.849, 1.894, 1.935], "Sn–O": [2.03, 2.061, 2.106], "Zn–O": [1.944, 2.004, 2.059]}, "percent_of_linked_polyhedra_that_share": {"a corner": 75, "an edge": 24, "a face": 1}, "radius_of_a_cell's_widest_void_to_the_nuclei_Å": 2.5, "Bragg_strength": 0.15, "percent_of_crystal-like_atoms": 6, "mean_Bader_charges_e": {"In": 1.96, "Ga": 1.94, "Sn": 2.53, "Zn": 1.32, "O": -1.3}}, "edge_states_in_HSE06": {"highest_filled": {"atoms_that_it_is_spread_over": 5, "percent_on": {"In": 2, "Ga": 0, "Sn": 0, "Zn": 11, "O": 86}}, "lowest_empty": {"atoms_that_it_is_spread_over": 130, "percent_on": {"In": 20, "Ga": 5, "Sn": 10, "Zn": 13, "O": 51}}}, "warnings_on_these_values": ["permittivities: soft_polar_mode", "DD-PBE0's ε∞: coarse_field_mesh"], "values": {"gap, in eV": {"r²SCAN": 1.31, "TASK": 2.2, "HSE06": 2.41, "HISS": 3.33, "DD-PBE0": 3.19, "DD-RSH-CAM": 3.98}, "valence edge against a reference at the O atoms, in eV": {"r²SCAN": -10.25, "TASK": -10.75, "HSE06": -11.08, "HISS": -12.1, "DD-PBE0": -11.56, "DD-RSH-CAM": -12.37}, "conduction edge against a reference at the O atoms, in eV": {"r²SCAN": -8.94, "TASK": -8.55, "HSE06": -8.67, "HISS": -8.76, "DD-PBE0": -8.37, "DD-RSH-CAM": -8.39}, "electron's effective mass, in m₀": {"r²SCAN": 0.216, "TASK": 0.269, "HSE06": 0.241}, "optical permittivity ε∞": {"r²SCAN": 4.26, "DD-PBE0": 3.81}, "ions' part of the static permittivity": {"r²SCAN": 10.7}, "density, in g/cm³": {"r²SCAN": 6.28}, "mean In–O bond, in Å": {"r²SCAN": 2.192}, "mean Ga–O bond, in Å": {"r²SCAN": 1.916}, "mean Sn–O bond, in Å": {"r²SCAN": 2.078}, "mean Zn–O bond, in Å": {"r²SCAN": 2.024}, "mean number of bonds of In": {"r²SCAN": 5.7}, "mean number of bonds of Ga": {"r²SCAN": 4.6}, "mean number of bonds of Sn": {"r²SCAN": 5.7}, "mean number of bonds of Zn": {"r²SCAN": 4.25}, "mean number of bonds of O": {"r²SCAN": 3.55}}, "ageing_in_r²SCAN": {"trials": 453, "distinct_lower_forms_found,_summed_over_their_rounds": 5, "lower_forms_taken": 1, "each_cell's_fall_in_energy_eV": [0.34], "like_trials_afterwards_at_random_sites": 24, "falls_of_over_0.04_eV_in_those": []}, "note_on_the_runs": "A run of the ageing, or of its test, holds up to about 50 relaxations, of which only the longest gives the steps and atoms below. A figure in a warning there is one run's.", "run_times": ["anneals by molecular dynamics, and relaxations with a learned potential, and not DFT, 3 runs (145 atoms): 117 to 770 s each on one shared H100.", "r²SCAN relaxation of the atoms and the volume, in our DFT code, 2 runs (145 atoms): 33 to 51 s each on 16 vCPUs (AMD EPYC, Intel Xeon).", "rough r²SCAN relaxations that age the cell, in our DFT code, 151 runs (144 to 146 atoms): 193 to 1,477 s each on 8 vCPUs (AMD EPYC, Intel Xeon).", "r²SCAN relaxations of the ageing's lower forms, in our DFT code (145 atoms): 225 s on 16 vCPUs (Intel Xeon).", "permittivities by perturbation theory, in r²SCAN and then DD-PBE0, in our DFT code (145 atoms): 65 s on one H100.", "single points in r²SCAN, TASK, HSE06, HISS, DD-PBE0, DD-RSH-CAM, with the search for lower states, in our DFT code (145 atoms): 138 s on one H100.", "effective masses by perturbation theory, in r²SCAN, TASK and HSE06, in our DFT code (145 atoms): 30 s on one H100.", "r²SCAN relaxations that test the cell's ageing, in our DFT code (144 atoms): 2,181 s on 16 vCPUs (Intel Xeon)."]}